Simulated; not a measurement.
{"formula": "TaAs2", "space_group": "C2/m", "property": "Seebeck coefficient against doping and temperature", "of": {"carriers": "electrons"}, "method": {"name": "Boltzmann equation at a constant relaxation time, on r²SCAN's bands with spin–orbit coupling", "program": "The DFT code and BoltzTraP2 26.3.1", "known_error": "In our tests on six undoped semimetals at 300 K, it had the wrong sign in four, and missed the measured coefficients by 9 to 177 μV/K. In later tests with the DFT code on ScAs and WSi₂, whose bands overlap by over 1 eV, it had the right signs, and missed their small coefficients by up to 7 μV/K. Our only test on a doped crystal whose bands overlap by over 0.1 eV in r²SCAN was Cu₃SbSe₄, which is really a semiconductor, and there it missed measured coefficients by up to 340 μV/K."}, "notes": ["BoltzTraP2 interpolated the bands from 584 k-points that symmetry leaves distinct, and misses further points near the edges by about 2 meV.", "Each mass is that of one parabolic band with as many electrons and the same conductivity or Seebeck coefficient. Those are of the electrons alone, and count the undoped crystal's own among them.", "The values without an axis are for grains of all orientations side by side. In so low a symmetry the axes are the conductivity's principal ones, which are found anew at each doping and temperature.", "While one sign of carrier conducts, the coefficient depends on how the relaxation time changes with energy, and not on its length. The second set of values has scattering in proportion to the density of states, which in doped crystals missed measurements by more, nearly always falling short, and sometimes had the wrong sign. Among undoped semimetals it had the measured sign in CoSi, NbP, NbAs, TaAs and ScAs, but on r²SCAN's bands not in Fe₂VAl.", "Doping only moves the Fermi level in the static crystal's bands, which is crude at 10²¹ per cm³. Phonon drag and polarons are left out, and whether the crystal can be so doped or so heated isn't calculated."], "caution": "Some of these results are doubtful; see the notes after them.", "structure": {"cell": {"a": 9.365, "b": 3.417, "c": 7.799, "beta": 119.76}, "sites": [["Ta", "4i", 0.1574, 0, 0.1962], ["As", "4i", 0.1399, 0, 0.5279], ["As", "4i", 0.4055, 0, 0.1058]], "relaxed_in": "r²SCAN", "starting_structure": "a calculated one from the Materials Project"}, "values": {"net_doping_per_cm3": [1e+18, 1e+19, 1e+20, 1e+21], "seebeck_coefficient_microvolt_per_K": {"300 K": [1, -1, -21, -27], "600 K": [-15, -17, -37, -52], "900 K": [-25, -27, -42, -68]}, "seebeck_coefficient_with_scattering_by_density_of_states_microvolt_per_K": {"300 K": [-58, -59, -57, -5], "600 K": [-51, -51, -52, -9], "900 K": [-43, -43, -45, -16]}, "seebeck_coefficient_by_axis_microvolt_per_K": {"best conducting": {"300 K": [-26, -28, -41, -28], "600 K": [-50, -52, -66, -52], "900 K": [-64, -65, -77, -69]}, "second": {"300 K": [8, 6, -17, -28], "600 K": [-7, -9, -31, -54], "900 K": [-16, -18, -35, -70]}, "third": {"300 K": [34, 33, 7, -24], "600 K": [25, 23, 4, -47], "900 K": [19, 18, 4, -61]}}, "conductivity_over_relaxation_time_1e18_per_ohm_m_s": {"300 K": [20, 20, 21, 81], "600 K": [27, 27, 28, 78], "900 K": [35, 35, 36, 74]}, "conductivity_over_relaxation_time_by_axis_1e18_per_ohm_m_s": {"best conducting": {"300 K": [24, 24, 27, 110], "600 K": [31, 32, 35, 110], "900 K": [40, 41, 44, 100]}, "second": {"300 K": [21, 21, 21, 83], "600 K": [27, 27, 28, 80], "900 K": [36, 36, 37, 76]}, "third": {"300 K": [16, 16, 15, 46], "600 K": [22, 21, 21, 45], "900 K": [28, 28, 27, 44]}}, "undoped_seebeck_coefficient_microvolt_per_K": {"300 K": 2, "600 K": -15, "900 K": -25}, "undoped_seebeck_coefficient_with_scattering_by_density_of_states_microvolt_per_K": {"300 K": -58, "600 K": -51, "900 K": -43}, "undoped_seebeck_coefficient_by_axis_microvolt_per_K": {"best conducting": {"300 K": -26, "600 K": -50, "900 K": -64}, "second": {"300 K": 8, "600 K": -7, "900 K": -16}, "third": {"300 K": 34, "600 K": 25, "900 K": 19}}, "undoped_conductivity_over_relaxation_time_1e18_per_ohm_m_s": {"300 K": 20, "600 K": 27, "900 K": 35}, "undoped_conductivity_over_relaxation_time_by_axis_1e18_per_ohm_m_s": {"best conducting": {"300 K": 24, "600 K": 31, "900 K": 40}, "second": {"300 K": 21, "600 K": 27, "900 K": 36}, "third": {"300 K": 16, "600 K": 22, "900 K": 28}}, "undoped_carriers_of_each_sign_per_cm3": {"300 K": 1.1e+20, "600 K": 1.6e+20, "900 K": 2.3e+20}, "fermi_level_above_the_conduction_band_bottom_eV": {"300 K": [0.11, 0.12, 0.14, 0.4], "600 K": [0.13, 0.13, 0.15, 0.39], "900 K": [0.14, 0.14, 0.16, 0.37]}, "conductivity_mass_in_electron_masses": {"300 K": [0.23, 0.23, 0.24, 0.35], "600 K": [0.26, 0.26, 0.27, 0.36], "900 K": [0.3, 0.3, 0.3, 0.39]}, "seebeck_mass_in_electron_masses": {"300 K": [0.66, 0.66, 0.66, 0.91], "600 K": [0.72, 0.72, 0.74, 0.88], "900 K": [0.79, 0.79, 0.8, 0.86]}, "highest_power_factor_over_relaxation_time_1e10_W_per_m_K2_s": {"300 K": 8.0, "600 K": 23, "900 K": 35}, "doping_at_that_power_factor_per_cm3": {"300 K": 6e+20, "600 K": 7e+20, "900 K": 9e+20}, "seebeck_coefficient_at_that_power_factor_microvolt_per_K": {"300 K": -39, "600 K": -64, "900 K": -72}, "overlap_of_these_bands_eV": 0.18}, "ground_state": {"method": "r²SCAN", "program": "dft", "energy_above_hull_meV_per_atom": 0, "magnetic_order": "none"}, "notes_on_the_results": {"notes": ["The undoped crystal's own electrons and holes change the coefficient by 10 μV/K or more up to 10²⁰ per cm³ at 300 K, up to 10²⁰ at 600 K and up to 10²⁰ at 900 K, and the second set's often at heavier doping and lower temperature too. Those values, of which some even have their sign reversed, hang on the overlap, and on giving electrons and holes the same relaxation time. r²SCAN can close a real gap. HSE06 gives these bands no gap.", "The bands have an overlap of 0.18 eV, against an overlap of 0.31 eV without spin–orbit coupling. A narrow gap or an overlap can change much with the method, and these results with it.", "Within 0.3 eV of their bottom, the conduction bands have minima at a point near k = (0, 0.05, 0.5) (2 valleys), at a point near k = (0.99, 0.14, −0.49) (2 valleys, 0.01 eV higher) and at a point near k = (0.93, 0.14, 0.06) (2 valleys, 0.23 eV higher). Here k is in the reciprocal axes of the conventional cell. Valleys with a barrier of under 15 meV between them count as one.", "If the real crystal has a gap, even HSE06 may leave it too narrow or closed, since the structure was relaxed without one, which can move the bonds that set it.", "The undoped values hang on the overlap, and the coefficient above all on the assumption that electrons and holes have the same relaxation time. At 300 K the two sets disagree even in its sign, so the bands alone don't settle it.", "The highest power factor is sought among the dopings of 10¹⁷ to 10²¹ per cm³ that give the coefficient the carriers' own sign, and leave the Fermi level within 0.5 eV of the overlap. At 300, 600 and 900 K its coefficient is under 100 μV/K in size, so the carriers' own conduction of heat would leave a poor thermoelectric."]}, "run_times": {"this_property": ["r²SCAN+SOC single point with band energies, 3 runs (6 atoms, 480 k-points): from 26 s (bands at 112 k-points) to 30 s (bands at 248 k-points) on 16 vCPUs (AMD EPYC), summing to 85 s.", "BoltzTraP2, band interpolation and Boltzmann transport (6 atoms, 6 bands, 584 irreducible k-points): 11 s on 4 vCPUs (Intel Xeon).", "BoltzTraP2, band interpolation and search for valleys (6 atoms, 6 bands, 584 irreducible k-points): 9 s on 4 vCPUs (Intel Xeon).", "Together these used 24 vCPU-minutes."]}}